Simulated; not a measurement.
{"formula": "GdRhIn", "space_group": "P-62m", "property": "optical response and colour of a metal", "method": {"name": "r²SCAN", "program": "dft", "known_error": "In our tests on 21 metals, its reflectance near 633 nm missed the measured one by 4 percentage points in the median, but by 19 to 28 in copper, TiN and AuAl₂, and in an earlier test by 38 in VN."}, "notes": ["The spectrum is that of independent particles, without local fields or spin–orbit coupling. The free electrons' damping isn't calculated, but taken as 0.1 eV. The transitions between bands are smeared by 0.1 eV, and their lifetimes, which would smooth peaks and dips, are left out.", "A reflectance is a flat surface's at normal incidence, and the colour is that of its mirror reflection in daylight. They and ε are means over polarisations. The film is free-standing and has that mean ε, and the sunlight is AM1.5G. The sphere is far smaller than the wavelength, and a value for a range is a mean over photon energy. The dip is the lowest clear local minimum from 390 to 750 nm, and its place is only rough.", "The lowest plasmon is taken as the first energy at which ε₁ rises through zero with an ε₂ under 2, or under 5 if that zero is sharp. The strongest peak of energy loss can lie far higher. Over 8 eV ε₁ often grazes zero, so the plasmon can be many eV wide, and another zero could have counted. Its energy hasn't been tested against measurement.", "The remaining notes are on the crystal's structure and ground state.", "A real form can lie above another if it is made at high pressure or temperature. DFT can also misrank two forms, as r²SCAN puts rutile above anatase, and hcp Co above bcc.", "r²SCAN can choose the wrong magnetic order in a metal."], "caution": "Some of these results are doubtful; see the notes after them.", "structure": {"cell": {"a": 7.501, "c": 3.964}, "sites": [["Gd", "3f", 0.4086, 0, 0], ["Rh", "1a", 0, 0, 0], ["Rh", "2d", "1/3", "2/3", 0.5], ["In", "3g", 0.7463, 0, 0.5]], "relaxed_in": "r²SCAN", "starting_structure": "a measured one from the Crystallography Open Database"}, "values": {"unscreened_plasma_energy_of_free_electrons_eV": 2.69, "least_unscreened_plasma_energy_over_polarisations_eV": 2.11, "polarisation_of_plasmon_and_onset": "along c", "lowest_plasmon_eV": 13.59, "interband_onset_eV": null, "reflectance_percent": {"450 nm": 54, "550 nm": 50, "633 nm": 50, "650 nm": 49}, "permittivity_at_633_nm": {"ε1": 2.0, "ε2": 18}, "dip_in_reflectance": {"wavelength_nm": 690, "reflectance_percent": 48}, "interband_ε2": {"0.5 eV": 102, "0.75 eV": 61, "1 eV": 33, "1.25 eV": 26, "1.5 eV": 17, "2 eV": 19, "3 eV": 14, "5 eV": 6.8}, "colour_CIELAB": {"L*": 76, "a*": 2, "b*": -2, "C*": 2}, "sunlight_absorbed_by_an_opaque_piece_percent": 41, "daylight_through_a_10_nm_film_percent": 26, "width_of_hyperbolic_range_eV": 0.0, "absorption_of_a_small_sphere_in_water_um2_per_um3": {"400 to 700 nm": 16, "700 to 1350 nm": 6.8}, "mean_interband_ε2_from_800_to_2500_nm": 43}, "ground_state": {"method": "r²SCAN", "program": "dft", "energy_above_hull_meV_per_atom": 9, "magnetic_order": "antiferromagnetic", "kind_of_order_is_decided_in_this_method": false}, "notes_on_the_results": {"notes": ["The free electrons' plasma energy is 2.69 eV (2.3 across c and 3.4 along c). The plasmon is given for light polarised along c, where the crystal conducts best. That polarisation's ε₁ first rises through zero at 1.42 eV, but with an ε₂ of 17 that is too damped to count as a plasmon. The lowest zero that is sharp, or has little loss, is the plasmon at 13.59 eV.", "For light polarised along c, the ε₂ of the transitions between bands is already over 1 at 0.3 eV, the lowest energy that is looked at, so no onset is given. A clear window, in which it stays under 1 just above the plasmon, is looked for only where the plasmon lies under 5 eV.", "At 633 nm, depending on the polarisation, it reflects 49% across c and 53% along c, a contrast of 4 points.", "Between 0.5 and 5 eV, a small sphere of it in water absorbs with its most prominent peak at 1.69 eV, where its cross-section for each volume is 13 μm² per μm³ and ε is −2.7 + 12i for the polarisation that absorbs most. By 5 eV that cross-section has risen further, to 77. The sphere's plasmon needs ε₁ near −3.5 and a small ε₂.", "From 2.22 eV to 2.70 eV, ε₁ is negative for one polarisation and positive for another, and that is the widest of several such stretches. But to count as hyperbolic it has to be larger in size than ε₂ in both, and no such range is 0.05 eV wide. Within that stretch it comes nearest at 2.60 eV, where ε is 1.5 + 16i across c and −2.5 + 18i along c.", "These are the figures of the magnetic order that is given, and can change much with that order. The plasma energy and colour can be far off if the moments are false. Its magnetic order, with its orbitals, has less symmetry than the structure, and so adds to any difference between polarisations. Domains, or warmth, would average that part out. r²SCAN misplaces the f levels of Gd, so the transitions from or to them are unreliable.", "The remaining notes are on the crystal's structure and ground state.", "The crystal lies 9 meV per atom above another structure of this formula, one built by analogy with a form of LuRhIn, in space group Pnma.", "The magnetic order is undecided, since the lowest states are too close to rank with confidence."]}, "run_times": {"this_property": ["r²SCAN single point with independent-particle optics (18 atoms, 7×7×7 k-mesh, 212 empty bands, spin-polarised): 4.4 h on 16 vCPUs (AMD EPYC)."]}}